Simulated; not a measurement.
{"film": "amorphous InGaZnO₄", "defect": "one added Cl", "series": "Added Cl atoms in amorphous InGaZnO₄, from site to site", "method": "Plane-wave PAW DFT in our DFT code, at the one k-point (¼, ¼, ¼) and at the film's own fixed lattice. r²SCAN found the structures, with the middle of a smooth cutoff at 330 eV in the searches and then at 540 eV. HSE06, DD-PBE0 and HISS are single points at those structures, at 510 eV. DD-PBE0 has 1/ε∞ = 0.276 of exact exchange, by the film's calculated ε∞, and HISS is a double range-separated hybrid. An even number of electrons was relaxed without spin, and then tested for a lower magnetic state in r²SCAN, but not in the hybrids. \"HSE06, relaxed\" is no single point, but has each structure converged again in HSE06. At each charge DFT relaxed starting structures about the site. Where a first round of those gave a form of the wanted sort, with an even number of electrons, a learned potential proposed more. The lowest form of that sort was taken, which needn't be the lowest in the cell. Where hops were searched, it then settled, step by step, into any lower minimum that it reaches with its charge kept, either over less than 0.2 eV or, if that minimum is no hop away, by a way no higher than its lowest hop. The film wasn't annealed about it. Only the ion Cl⁻ was searched, between the film's atoms or in the place of an O that it pushes out. The first starts lay within about 3.5 Å of the chosen O, and were followed wherever they relaxed to. A formation energy has the Fermi level at the same method's conduction edge, counts Cl from ½Cl₂ at rest, and has Kumagai and Oba's correction for a charge's images. The edges are from a 2×2×2 mesh through Γ. Electrons that spread over more than a quarter of the atoms are the band's, and give no value. Atoms' charges and spins, lengths and harmonic wavenumbers are r²SCAN's, the last with all but the defect's own atoms held. A free energy adds the ideal gases, those atoms' modes and an O₂'s spin states, less the chosen O's three modes for each O of the film that those atoms include or replace, and no other change in the film's vibrations or edges. To see whether the glass itself had relaxed, each of r²SCAN's forms was undone and relaxed, which can miss a gain. A form one hop away wasn't, and may include one. It's the end of a hop that was recorded, and others may end lower. In, Ga and Zn count as bonded to O, F or N within 2.65, 2.35 and 2.5 Å, and to Cl within 0.35 more. Two anions are bonded within 2.1 Å, or 2.3 with Cl. A metal's count of O leaves out an added O₂. Its bond to O is broken or made if it passes that length by 0.15 Å on both sides. Coordinates are in Å from the middle of the defect's anions, or from the O that has most of a lone hole, as are a form's distances to the chosen site and to other forms. The film's change leaves out any atom that is added or taken out, with its bonds.", "film's_making": "The film is modelled by 8 cubic, periodic and stoichiometric cells of 168 atoms, with no surface and no hydrogen of their own. A learned potential cooled each from a melt, at 10 K/ps from 1,900 to 700 K, at no pressure. r²SCAN relaxed the cells to zero pressure, though a cube keeps a shear stress of about 1 GPa, and aged them: it put a vacancy (neutral, and +2) or a proton at each O, or a hydride beside each metal atom, relaxed, undid that and relaxed again, and kept any form that was over 0.04 eV lower with no O–O or metal–metal bond. A wider search can still find lower ones. A sputtered or ALD film isn't made so, and its structure may differ.", "known_errors": "At 30 sites of ten such defects in three compositions, r²SCAN's search was repeated with up to twice the starts and other random shakes. Of their 55 forms, 51 kept their energy within 0.05 eV. The other four differed by 0.3 to 0.5 eV (20 to 35% of r²SCAN's mean gap), two each way, so a search can miss a lower form. In cells four times as large, relaxed again in r²SCAN at the lower cutoff and with no new search, 55 formation energies moved by 0.13 eV, and 39 levels by 0.12 (root mean squares; both about 9% of that gap). Those of charged added O, of two holes and of two trapped electrons moved by up to 0.5. At the same structures, 16 r²SCAN levels differed in VASP by 0.04 eV, and 47 formation energies by 0.08 (root mean squares; 3 and 6% of that gap).", "lab_check": "No energy or level of this defect in an amorphous film was compared with a measurement, so those and their trends with composition are unchecked. In crystals, the enthalpies of making ZnCl₂, GaCl₃ and InCl₃ from their metals' oxides and Cl₂, with O₂ given off, were compared with measured ones, at 298 K and with r²SCAN's harmonic modes. HSE06's were 0.06 eV off for each Cl (a root mean square; 25% of these small enthalpies), within our bar of 0.2 eV, r²SCAN's 28%, DD-PBE0's 24% and HISS's 9%. HSE06's changes between metals were off by 12% of the measured changes, within our bar of 50%. None has dispersion, which would lower these open crystals, so errors may cancel there. HSE06's gap of amorphous InGaZnO₄ is 21% under measured ones, and DD-PBE0's and HISS's are 8 to 9% over.", "cell": {"atoms": "In24 Ga24 Zn24 O96", "side_Å": 12.85, "film's_density_g/cm³": 5.84}, "site": "cell 7, site 117, an O that was chosen at random, apart from its cell's others", "cell's_gap_eV": {"r²SCAN": 1.25, "HSE06": 2.35, "DD-PBE0": 3.3, "HISS": 3.25, "HSE06, relaxed": 2.42}, "calculated_static_permittivity_in_the_correction": 13.1, "charges": [{"charge": "−1", "starting_structures": "54", "it_is": "a chloride ion", "its_anions": [{"atom": "Cl", "its_metals_(and_how_many_O_each_has)": "In at 2.47 Å (4 O), In at 2.68 Å (5 O), Zn at 2.70 Å (4 O), In at 2.82 Å (4 O)", "Bader_charge_e": -0.66}], "from_the_chosen_site_Å": 4.59, "film's_change": {"furthest_move": "O by 3.21 Å", "move_over_0.5_Å": "3 O and 2 In", "bonds_broken": "5 In–O and 1 Zn–O", "bonds_made": "1 In–O, 2 Ga–O and 1 Zn–O"}, "atoms_within_3.5_Å_xyz": "Cl 0.00 0.00 0.00; In 1.01 1.14 -1.95; In 0.62 -2.39 1.04; Zn -1.68 -0.22 2.10; In 0.01 2.62 1.04; O -0.36 1.25 2.63; O -2.31 -1.47 -1.22; Zn -0.76 -1.93 -2.29; O -1.01 -1.96 2.19; O -0.08 -0.26 -3.14; O 1.32 2.79 -0.66; O 1.87 -1.24 2.41; O -1.94 2.81 0.26; O 3.41 -0.12 0.31", "its_own_atoms'_wavenumbers_cm⁻¹": [283, 181, 122], "formation_energy_eV": {"r²SCAN": -0.67, "HSE06": -0.55, "DD-PBE0": -1.02, "HISS": -1.12, "HSE06, relaxed": -0.58}, "of_which_the_images'_correction_in_r²SCAN_eV": 0.12, "to_add_for_a_free_energy_eV": {"against": "1 bar of Cl₂", "100 °C": 0.34}}], "note_on_the_runs": "A run of rough relaxations has up to four, with the time of all and the steps of the longest.", "run_times": ["rough r²SCAN relaxations of a search, in our DFT code, 16 runs (168 to 169 atoms): 69 to 1,741 s each on 4 vCPUs (AMD EPYC, Intel Xeon).", "relaxations with a learned potential, and not DFT (169 atoms): 9 s on one shared H100.", "r²SCAN relaxation and single point, in our DFT code (169 atoms): 332 s on 8 vCPUs (Intel Xeon).", "single points in HSE06, DD-PBE0, HISS, with the search for lower states, in our DFT code (169 atoms): 44 s on one H100.", "HSE06 relaxation and single point, in our DFT code (169 atoms): 24 s on one H100.", "r²SCAN force constants by finite differences, in our DFT code, 2 runs (168 to 169 atoms): 245 to 385 s each on 8 vCPUs (AMD EPYC, Intel Xeon).", "the molecule Cl₂ in each method, with its modes, in our DFT code (2 atoms): 143 s on 8 vCPUs (AMD EPYC).", "rough r²SCAN relaxations of a search, in our DFT code (168 atoms): 43 s on 8 vCPUs (AMD EPYC).", "r²SCAN relaxation and single point, in our DFT code (168 atoms): 13 s on one H200.", "single points in HSE06, DD-PBE0, HISS, with the search for lower states, in our DFT code (168 atoms): 38 s on one H200.", "HSE06 relaxation and single point, in our DFT code (168 atoms): 26 s on one H200.", "single points in r²SCAN, HSE06, DD-PBE0, HISS, with the search for lower states, in our DFT code (168 atoms): 134 s on one H200.", "single points in HSE06, with the search for lower states, in our DFT code (168 atoms): 43 s on one H200."]}